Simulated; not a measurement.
{"formula": "AgInTeSe", "space_group": "Cc", "property": "surface energy and band edges", "of": {"face": "(0 1 0)", "termination": "Ag, with InTeSe at 0.18 Å beneath it as cut"}, "method": {"name": "r²SCAN+rVV10 on a slab, with HSE06 for the band edges that are marked so", "program": "dft", "known_error": "In our tests on ten faces, ionisation energies were on average 0.4 eV off in HSE06 and 0.8 in r²SCAN, and up to 1.1 and 1.7 too low (MgO), and seven faces' affinities 0.3 and 0.4 eV off on average, and up to 0.9 and 1.2; the surface energy is untested."}, "notes": ["The cut breaks 3.7 Ag–Se (2.63 Å) and 3.7 In–Te (2.79 Å) bonds per nm², for the two new faces together.", "The slab is bare and stoichiometric. A learned potential (PET-OMat) chose its cut and starting positions, from which r²SCAN+rVV10 relaxed it, with its middle held. A reconstruction may have been missed.", "The remaining notes are on the crystal's structure and ground state.", "r²SCAN+rVV10 puts Cu's and Ag's filled d levels too high, so such a compound's gap is typically 0.6 to 1.1 eV too narrow, and can close.", "With spin–orbit coupling a gap in r²SCAN+rVV10 is usually too narrow, so it needn't be nearer the real one than the gap without."], "caution": "Some of these results are doubtful; see the notes after them.", "structure": {"cell": {"a": 8.888, "b": 8.899, "c": 7.527, "beta": 125.23}, "sites": [["Ag", "4a", 0, 0.1396, 0], ["In", "4a", 0.0198, 0.383, 0.4984], ["Te", "4a", 0.135, 0.1214, 0.7482], ["Se", "4a", 0.1362, 0.3796, 0.2495]], "relaxed_in": "r²SCAN+rVV10", "starting_structure": "a calculated one from the Open Quantum Materials Database", "slab": {"atoms": 40, "thickness_A": 22.2, "surface_cell": {"a": 7.53, "b": 7.65, "gamma": 108.3}}}, "values": {"surface_energy_J_per_m2": 0.41, "ionisation_energy_eV": 5.36, "electron_affinity_eV": 4.92, "ionisation_energy_hse06_eV": 5.65, "electron_affinity_hse06_eV": 4.73, "gap_at_face_eV": 0.44, "tensile_surface_stress_averaged_over_directions_N_per_m": 0.5, "outer_atoms_move_out_from_slab_middle_A": {"Ag": -0.83}}, "ground_state": {"method": "r²SCAN+rVV10", "program": "dft", "energy_above_hull_meV_per_atom": 7, "magnetic_order": "none"}, "notes_on_the_results": {"notes": ["Relaxing moves Ag atoms by up to 1.1 Å, so the values are of a face that has rearranged, and may no longer end as it was cut.", "The values leave out spin–orbit coupling, which takes the crystal's gap from 0.44 to 0.34 eV, and can move both band edges.", "Another cut of this face gives 0.42 J/m²."]}, "run_times": {"this_property": ["The learned potential PET-OMat, first guess at the structure, which DFT may not use (8 atoms): 16 s on 4 vCPUs (Intel Xeon).", "The learned potential PET-OMat, screening and relaxations of candidate slabs, 3 runs (at most 128 atoms): from 43 s (1 face) to 5.5 min (14 faces) on 16 vCPUs, summing to 7.1 min.", "r²SCAN+rVV10 relaxation in a fixed cell, 12 runs (cell with vacuum): from 31 s (24 atoms, 9 k-points, 5 steps) to 2.2 min (32 atoms, 12 k-points, 6 steps) on 16 vCPUs (Intel Xeon), summing to 11 min.", "r²SCAN+rVV10 single point, 22 runs (cell with vacuum): from 17 s (24 atoms, 9 k-points) to 89 s (32 atoms, 20 k-points) on 16 vCPUs (Intel Xeon), summing to 17 min.", "r²SCAN+rVV10 single point, 3 runs (8 atoms): from 21 s (128 k-points) to 44 s (120 k-points) on 4 vCPUs (Intel Xeon), summing to 94 s.", "r²SCAN+rVV10 single point with band energies, 6 runs (bands at 20 k-points, cell with vacuum): from 75 s (32 atoms, 20 k-points) to 2.5 min (40 atoms, 16 k-points) on 16 vCPUs (Intel Xeon), summing to 11 min.", "r²SCAN+rVV10 single point with band energies (8 atoms, 75 k-points, bands at 1 k-point): 22 s on 4 vCPUs (Intel Xeon).", "HSE06 single point with band energies (8 atoms, 75 k-points, bands at 1 k-point): 35 s on 16 vCPUs (Intel Xeon).", "HSE06 single point (8 atoms, 75 k-points): 1.8 min on 16 vCPUs (AMD EPYC).", "HSE06 single point, 6 runs (24 atoms, 9 k-points, cell with vacuum): 1.9 to 2.5 min each on 16 vCPUs (Intel Xeon), summing to 14 min.", "Together these used 17 vCPU-hours.", "These runs were for 6 cuts of its faces together."]}}